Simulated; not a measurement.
{"formula": "Ba2GdInTe5", "space_group": "Cmc2_1", "property": "magnetic order and moments", "units": {"net spin moment": "μB per formula unit", "spin moment of Gd": "μB"}, "notes": ["An atom's calculated moment is the spin within a sphere whose radius is about 0.4 of its shortest bond. That isn't what is measured: in an ionic crystal it leaves out part of the ion's spin, a tenth in one test. So no difference from a measured moment is worked out.", "A ground state's magnetic order is among collinear orders.", "A ground state's net spin moment is of the spins alone.", "A ground state's spin moment of Gd is of the spin within an atomic sphere.", "A hybrid's magnetic order is among a few collinear orders from r²SCAN's search.", "The starting structure is a measured one from the Crystallography Open Database, with 18 atoms in the primitive cell.", "Each ground state has the lowest of a few collinear magnetic orders, which needn't be the real crystal's.", "A method without structure_from relaxed the crystal itself. Its time sums all of its runs on this crystal, with any search of magnetic orders. A method with structure_from starts from that ground state, whose runs its time leaves out, and so does one with relaxed_again_from, which then relaxes the crystal by its own method. Runs on elements and free atoms, which many crystals share, are mostly left out too. Machines differ, so like runs' times can differ severalfold. K-points are counted before symmetry."], "caution": "Some of these results are doubtful; see the notes after them.", "calculated": {"the local density approximation": [{"method": "LDA", "program": "our DFT code", "qualified_as": {"net spin moment": "in its own antiferromagnetic order"}, "values": {"magnetic order": "antiferromagnetic", "net spin moment": 0.0, "spin moment of Gd": 6.88}, "vCPU_hours": 4.4, "longest_run": "Our DFT code, LDA single point (36 atoms, 10 k-points, spin-polarised, light settings): 4.0 min on 4 vCPUs (AMD EPYC)"}], "GGAs": [{"method": "AM05", "program": "VASP 6.6.1", "qualified_as": {"magnetic order": "undecided"}, "values": {"magnetic order": "ferromagnetic", "net spin moment": 7.0, "spin moment of Gd": 6.89}}, {"method": "BLYP", "program": "our DFT code", "qualified_as": {"net spin moment": "in its own antiferromagnetic order"}, "values": {"magnetic order": "antiferromagnetic", "net spin moment": 0.0, "spin moment of Gd": 6.88}, "vCPU_hours": 4.2, "longest_run": "Our DFT code, BLYP relaxation (36 atoms, 40 k-points, spin-polarised, 2 steps): 4.5 min on 16 vCPUs (AMD EPYC)"}, {"method": "PBE", "program": "VASP 6.6.1", "qualified_as": {"magnetic order": "undecided", "net spin moment": "in its own antiferromagnetic order"}, "values": {"magnetic order": "antiferromagnetic", "net spin moment": 0.0, "spin moment of Gd": 6.9}}, {"method": "PBE", "program": "our DFT code", "qualified_as": {"net spin moment": "in its own antiferromagnetic order"}, "values": {"magnetic order": "antiferromagnetic", "net spin moment": 0.0, "spin moment of Gd": 6.91}, "vCPU_hours": 4.1, "longest_run": "Our DFT code, PBE single point with band energies (36 atoms, 40 k-points, bands at 68 k-points, spin-polarised): 3.8 min on 16 vCPUs (AMD EPYC)"}, {"method": "PBEsol", "program": "our DFT code", "qualified_as": {"net spin moment": "in its own antiferromagnetic order"}, "values": {"magnetic order": "antiferromagnetic", "net spin moment": 0.0, "spin moment of Gd": 6.9}, "vCPU_hours": 5.3, "longest_run": "Our DFT code, PBEsol single point with band energies (36 atoms, 40 k-points, bands at 63 k-points, spin-polarised): 8.7 min on 16 vCPUs (AMD EPYC)"}, {"method": "PBEsol", "program": "VASP 6.6.1", "qualified_as": {"magnetic order": "undecided", "net spin moment": "in its own antiferromagnetic order"}, "values": {"magnetic order": "antiferromagnetic", "net spin moment": 0.0, "spin moment of Gd": 6.9}}, {"method": "revPBE", "program": "our DFT code", "qualified_as": {"net spin moment": "in its own antiferromagnetic order"}, "values": {"magnetic order": "antiferromagnetic", "net spin moment": 0.0, "spin moment of Gd": 6.91}, "vCPU_hours": 4.6, "longest_run": "Our DFT code, revPBE single point with band energies (36 atoms, 40 k-points, bands at 68 k-points, spin-polarised): 7.5 min on 16 vCPUs (Intel Xeon)"}, {"method": "RPBE", "program": "our DFT code", "qualified_as": {"net spin moment": "in its own antiferromagnetic order"}, "values": {"magnetic order": "antiferromagnetic", "net spin moment": 0.0, "spin moment of Gd": 6.91}, "vCPU_hours": 6.4, "longest_run": "Our DFT code, RPBE relaxation (18 atoms, 40 k-points, spin-polarised, 10 steps): 4.3 min on 16 vCPUs (AMD EPYC)"}], "GGAs with dispersion forces": [{"method": "BEEF-vdW", "program": "VASP 6.6.1", "qualified_as": {"magnetic order": "undecided", "net spin moment": "in its own antiferromagnetic order"}, "values": {"magnetic order": "antiferromagnetic", "net spin moment": 0.0, "spin moment of Gd": 6.9}}, {"method": "optB86b-vdW", "program": "VASP 6.6.1", "qualified_as": {"magnetic order": "undecided"}, "values": {"magnetic order": "ferromagnetic", "net spin moment": 7.0, "spin moment of Gd": 6.9}}, {"method": "optB88-vdW", "program": "VASP 6.6.1", "qualified_as": {"magnetic order": "undecided", "net spin moment": "in its own antiferromagnetic order"}, "caution": "Some of these results are doubtful; see the notes after them.", "values": {"magnetic order": "antiferromagnetic", "net spin moment": 0.0, "spin moment of Gd": 6.89}}, {"method": "PBE+D3", "program": "our DFT code", "qualified_as": {"net spin moment": "in its own antiferromagnetic order"}, "values": {"magnetic order": "antiferromagnetic", "net spin moment": 0.0, "spin moment of Gd": 6.91}, "vCPU_hours": 3.1, "longest_run": "Our DFT code, PBE+D3 single point with band energies (36 atoms, 40 k-points, bands at 63 k-points, spin-polarised): 2.6 min on 16 vCPUs (AMD EPYC)"}, {"method": "rev-vdW-DF2", "program": "VASP 6.6.1", "qualified_as": {"magnetic order": "undecided", "net spin moment": "in its own antiferromagnetic order"}, "caution": "Some of these results are doubtful; see the notes after them.", "values": {"magnetic order": "antiferromagnetic", "net spin moment": 0.0, "spin moment of Gd": 6.9}}, {"method": "revPBE+D3", "program": "our DFT code", "qualified_as": {"net spin moment": "in its own antiferromagnetic order"}, "values": {"magnetic order": "antiferromagnetic", "net spin moment": 0.0, "spin moment of Gd": 6.91}, "vCPU_hours": 3.6, "longest_run": "Our DFT code, revPBE+D3 single point with band energies (36 atoms, 40 k-points, bands at 58 k-points, spin-polarised): 5.2 min on 16 vCPUs (Intel Xeon)"}, {"method": "rVV10", "program": "VASP 6.6.1", "qualified_as": {"magnetic order": "undecided", "net spin moment": "in its own antiferromagnetic order"}, "values": {"magnetic order": "antiferromagnetic", "net spin moment": 0.0, "spin moment of Gd": 6.9}}, {"method": "vdW-DF-cx", "program": "VASP 6.6.1", "qualified_as": {"magnetic order": "undecided", "net spin moment": "in its own antiferromagnetic order"}, "values": {"magnetic order": "antiferromagnetic", "net spin moment": 0.0, "spin moment of Gd": 6.9}}, {"method": "vdW-DF2", "program": "VASP 6.6.1", "qualified_as": {"magnetic order": "undecided"}, "values": {"magnetic order": "ferromagnetic", "net spin moment": 7.0, "spin moment of Gd": 6.89}}, {"method": "vdW-DF3-opt2", "program": "VASP 6.6.1", "qualified_as": {"magnetic order": "undecided", "net spin moment": "in its own antiferromagnetic order"}, "caution": "Some of these results are doubtful; see the notes after them.", "values": {"magnetic order": "antiferromagnetic", "net spin moment": 0.0, "spin moment of Gd": 6.9}}], "meta-GGAs": [{"method": "LAK", "program": "VASP 6.6.1", "qualified_as": {"magnetic order": "undecided", "net spin moment": "in its own antiferromagnetic order"}, "caution": "Some of these results are doubtful; see the notes after them.", "values": {"magnetic order": "antiferromagnetic", "net spin moment": 0.0, "spin moment of Gd": 7.04}}, {"method": "r²SCAN", "program": "our DFT code", "qualified_as": {"net spin moment": "in its own antiferromagnetic order"}, "values": {"magnetic order": "antiferromagnetic", "net spin moment": 0.0, "spin moment of Gd": 7.02}, "vCPU_hours": 5.0, "longest_run": "Our DFT code, r²SCAN relaxation (36 atoms, 40 k-points, spin-polarised, 3 steps): 5.4 min on 16 vCPUs (AMD EPYC)"}, {"method": "r²SCAN", "program": "VASP 6.6.1", "qualified_as": {"magnetic order": "undecided", "net spin moment": "in its own antiferromagnetic order"}, "values": {"magnetic order": "antiferromagnetic", "net spin moment": 0.0, "spin moment of Gd": 7.02}}, {"method": "r²SCAN+D3", "program": "our DFT code", "qualified_as": {"net spin moment": "in its own antiferromagnetic order"}, "values": {"magnetic order": "antiferromagnetic", "net spin moment": 0.0, "spin moment of Gd": 7.02}, "vCPU_hours": 6.3, "longest_run": "Our DFT code, r²SCAN+D3 single point with band energies (36 atoms, 40 k-points, bands at 28 k-points, spin-polarised): 7.0 min on 16 vCPUs (AMD EPYC)"}, {"method": "r²SCAN+D4", "program": "our DFT code", "qualified_as": {"net spin moment": "in its own antiferromagnetic order"}, "values": {"magnetic order": "antiferromagnetic", "net spin moment": 0.0, "spin moment of Gd": 7.02}, "vCPU_hours": 4.5, "longest_run": "Our DFT code, r²SCAN+D4 single point with band energies (36 atoms, 40 k-points, bands at 28 k-points, spin-polarised): 3.3 min on 16 vCPUs (AMD EPYC)"}, {"method": "r²SCAN+rVV10", "program": "our DFT code", "qualified_as": {"net spin moment": "in its own antiferromagnetic order"}, "values": {"magnetic order": "antiferromagnetic", "net spin moment": 0.0, "spin moment of Gd": 7.02}, "vCPU_hours": 4.6, "longest_run": "Our DFT code, r²SCAN+rVV10 single point with band energies (36 atoms, 40 k-points, bands at 28 k-points, spin-polarised): 3.3 min on 16 vCPUs (AMD EPYC)"}], "hybrid functionals": [{"method": "B3LYP", "program": "our DFT code", "qualified_as": {"magnetic order": "undecided", "net spin moment": "in its own antiferromagnetic order"}, "values": {"magnetic order": "antiferromagnetic", "net spin moment": 0.0, "spin moment of Gd": 7.03}, "vCPU_hours": 24, "longest_run": "Our DFT code, B3LYP single point (36 atoms, 2 k-points, spin-polarised): 10 min on 32 vCPUs (AMD EPYC)"}, {"method": "HSE06", "program": "our DFT code", "qualified_as": {"magnetic order": "undecided"}, "values": {"magnetic order": "ferromagnetic", "net spin moment": 7.0, "spin moment of Gd": 7.04}, "vCPU_hours": 18, "longest_run": "Our DFT code, HSE06 single point (36 atoms, 2 k-points, spin-polarised): 11 min on 32 vCPUs (Intel Xeon)"}, {"method": "HSE06+D3", "program": "our DFT code", "qualified_as": {"magnetic order": "undecided"}, "values": {"magnetic order": "ferromagnetic", "net spin moment": 7.0, "spin moment of Gd": 7.04}, "vCPU_hours": 19, "longest_run": "Our DFT code, HSE06+D3 single point (36 atoms, 2 k-points, spin-polarised): 8.8 min on 32 vCPUs (AMD EPYC)"}, {"method": "HSEsol", "program": "our DFT code", "qualified_as": {"magnetic order": "undecided"}, "values": {"magnetic order": "ferromagnetic", "net spin moment": 7.0, "spin moment of Gd": 7.04}, "vCPU_hours": 51, "longest_run": "Our DFT code, HSEsol relaxation (36 atoms, 2 k-points, spin-polarised, 8 steps): 39 min on 32 vCPUs (AMD EPYC)"}, {"method": "PBE0", "program": "our DFT code", "qualified_as": {"magnetic order": "undecided", "net spin moment": "in its own antiferromagnetic order"}, "values": {"magnetic order": "antiferromagnetic", "net spin moment": 0.0, "spin moment of Gd": 7.04}, "vCPU_hours": 21, "longest_run": "Our DFT code, PBE0 single point (36 atoms, 2 k-points, spin-polarised): 7.4 min on 32 vCPUs (AMD EPYC)"}, {"method": "r²SCAN0", "program": "our DFT code", "qualified_as": {"magnetic order": "undecided", "net spin moment": "in its own antiferromagnetic order"}, "values": {"magnetic order": "antiferromagnetic", "net spin moment": 0.0, "spin moment of Gd": 7.07}, "vCPU_hours": 22, "longest_run": "Our DFT code, r²SCAN0 single point (36 atoms, 2 k-points, spin-polarised): 6.1 min on 32 vCPUs (AMD EPYC)"}, {"method": "r²SCANh", "program": "our DFT code", "qualified_as": {"magnetic order": "undecided", "net spin moment": "in its own antiferromagnetic order"}, "values": {"magnetic order": "antiferromagnetic", "net spin moment": 0.0, "spin moment of Gd": 7.05}, "vCPU_hours": 28, "longest_run": "Our DFT code, r²SCANh single point (36 atoms, 4 k-points, spin-polarised): 13 min on 32 vCPUs (Intel Xeon)"}]}, "without_a_value": [{"methods": ["r²SCAN in ABINIT"], "why": "It gave no result. It was stopped before it finished."}, {"methods": ["SCAN in VASP"], "why": "Our set-up doesn't run it."}, {"methods": ["revTPSS in VASP"], "why": "Our set-up doesn't run it."}, {"methods": ["MS2 in VASP"], "why": "Our set-up doesn't run it."}, {"methods": ["r²SCAN-L in VASP"], "why": "Our set-up doesn't run it."}, {"methods": ["OFR2 in VASP"], "why": "Our set-up doesn't run it."}, {"methods": ["linear response for U and V", "linear response for U and V in r²SCAN"], "why": "Our set-up doesn't run it: Linear response is set up here to give a U to the d shells of Sc to Cu, Y to Ag and Hf to Au, and this crystal has none of those."}], "notes_on_the_results": {"notes_on_several_methods": [{"methods": ["PBE in VASP 6.6.1", "optB88-vdW", "rev-vdW-DF2", "vdW-DF3-opt2", "LAK"], "note": "The order that is lowest in the list has no final run to set against this one, so the pattern of the opposed spins is in doubt."}]}}